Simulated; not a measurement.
{"formula": "Sr2Ir4SnSb3", "space_group": "P-4m2", "property": "plasma frequency and Fermi velocity", "method": {"name": "r²SCAN", "program": "The DFT code and BoltzTraP2 26.3.1", "known_error": "In our tests on 28 metals, its plasma frequencies missed the measured ones by 13% in the median and were mostly too high, most of all in the magnets Fe and FeSn, at 1.7 and 2.6 times the measured."}, "notes": ["BoltzTraP2 interpolated the bands from 594 irreducible k-points. The sums over the Fermi surface are at 300 K, without spin–orbit coupling. The plasma frequency is Drude's, unscreened. All electrons are taken to have one mean free path λ, which isn't calculated. Correlations that make electrons heavier are left out."], "structure": {"cell": {"a": 4.481, "c": 10.921}, "sites": [["Sr", "2g", 0, 0.5, 0.2498], ["Ir", "1a", 0, 0, 0], ["Ir", "1b", 0.5, 0.5, 0], ["Ir", "2g", 0, 0.5, 0.6293], ["Sn", "1c", 0.5, 0.5, 0.5], ["Sb", "1d", 0, 0, 0.5], ["Sb", "2g", 0, 0.5, 0.867]], "relaxed_in": "r²SCAN", "starting_structure": "a calculated one from the Alexandria database"}, "values": {"plasma_frequency_eV": 3.48, "rms_fermi_velocity_1e5_m_per_s": 5.19, "resistivity_times_mean_free_path_1e-16_ohm_m2": 22.2, "lowest_plasma_frequency_eV": 1.87, "highest_plasma_frequency_eV": 4.05, "resistivity_times_mean_free_path_along_best_axis_1e-16_ohm_m2": 16.2, "resistivity_times_mean_free_path_along_worst_axis_1e-16_ohm_m2": 83.2}, "ground_state": {"method": "r²SCAN", "program": "dft", "energy_above_hull_meV_per_atom": 16, "magnetic_order": "none"}, "notes_on_the_results": {"notes": ["The plasma frequency is 4.05 eV in the ab plane and 1.87 along c, with a root mean square of 3.48. On their own k-mesh, these sums have 0.38 states per eV and atom at the Fermi level.", "The resistivity times λ is 16.2 × 10⁻¹⁶ Ω m² in the ab plane and 83.2 along c, with a harmonic mean of 22.2."]}, "run_times": {"this_property": ["r²SCAN single point with band energies (10 atoms, 196 k-points, bands at 50 k-points): 25 s on 4 vCPUs (AMD EPYC).", "r²SCAN single point with band energies, 6 runs (10 atoms, 196 k-points): from 15 s (bands at 105 k-points) to 38 s (bands at 320 k-points) on 16 vCPUs (AMD EPYC), summing to 2.8 min.", "BoltzTraP2, band interpolation and Boltzmann transport, 4 runs (10 atoms, 8 bands): from 3 s (50 irreducible k-points) to 6 s (594 irreducible k-points) on 4 vCPUs (AMD EPYC), summing to 19 s.", "Together these used 47 vCPU-minutes."]}}